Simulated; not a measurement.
{"series": "Te in place of P at the dislocations of BP", "what_changes": "the dislocation", "about": "These values are gathered from the members' own records, and the series may have further members that aren't given here. A pair of members is compared in the methods that have both. The methods disagree on it if two put it in opposite orders, each by more than any stated margin, and it's otherwise too close to tell if one is within that margin. Signs are counted likewise. A percentage is null where the mean size is within the margin. Agreement between methods doesn't show that they're right.", "quantities": [{"quantity": "the binding energy at the best place found, with the Fermi level at mid-gap unless a note says otherwise, in eV (positive for attraction)", "methods_and_checks": ["Plane-wave PAW DFT, on periodic arrays of dislocations 1 to 4 nm apart. r²SCAN relaxed the structures, and the other methods are single points. This kind of calculation missed its small check against measurements. In Si, r²SCAN binds neutral O 44% and neutral B 90% more strongly than measured, and neutral Au 53% more weakly, though measurements average over sites. A weaker check of sites, mostly against images of nitride alloys, passed with 9 of 10: in eight cases in GaN, AlN and diamond (four from one experiment) r²SCAN puts the solute on the observed side of the core, as its size alone would, and in GaN it picks the dislocation that gathers more Al, but not the one that gathers more Mg. Binding energies in other hosts, and the charge levels, are unchecked."], "members": [{"member": "30° Shockley partial (B core)", "note": "Its charge is +1 at the core and +1 in the perfect crystal. Its record lists doubts.", "r²SCAN": 1.06, "HSE06": 1.05, "dielectric-dependent r²SCAN hybrid": 1.07}, {"member": "30° Shockley partial (P core)", "note": "Its charge is +1 at the core and +1 in the perfect crystal. Its record lists doubts.", "r²SCAN": 0.31, "HSE06": 0.28, "dielectric-dependent r²SCAN hybrid": 0.3}], "agreement": {"margin": 0.03, "all methods": {"on_each_member's_sign": {"agree": 2, "disagree": 0}, "on_each_pair's_order": {"agree": 1, "disagree": 0}}, "HSE06 against r²SCAN": {"on_each_member's_sign": {"agree": 2, "disagree": 0}, "on_each_pair's_order": {"agree": 1, "disagree": 0}, "mean_difference": -0.02, "mean_absolute_difference_as_percent_of_the_mean_size": 2.9, "mean_absolute_difference_in_changes_between_members_as_percent_of_their_mean_size": 2.7}, "dielectric-dependent r²SCAN hybrid against r²SCAN": {"on_each_member's_sign": {"agree": 2, "disagree": 0}, "on_each_pair's_order": {"agree": 1, "disagree": 0}, "mean_difference": 0.0, "mean_absolute_difference_as_percent_of_the_mean_size": 1.5, "mean_absolute_difference_in_changes_between_members_as_percent_of_their_mean_size": 2.7}}}]}